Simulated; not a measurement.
{"formula": "Mn2TiSe3", "space_group": "Pm", "property": "magnetic moments under pressure", "method": {"name": "r²SCAN+rVV10, from cells of slightly less and more volume with the shape and atoms relaxed, at 0 K", "program": "dft", "known_error": "In our tests of r²SCAN on three strongly magnetic metals, the net moment's fall with pressure was within 12% of the measured one in two of them, but three times too small in YFe₂, and in 29 crystals whose d ln m/d ln V was 1 or more, another meta-GGA found no magnetic order in half, and typically differed by a factor of two in the rest."}, "notes": ["The remaining notes are on the crystal's structure and ground state.", "Without a U, r²SCAN+rVV10 can turn an insulating sulfide or selenide with moments into a metal, as r²SCAN did GaV₄S₈ in our tests, though most such metals had no gap in HSE06 either.", "r²SCAN+rVV10 can give a metal moments that are too large, or that the real one lacks, and can choose the wrong order.", "r²SCAN's large moments on Mn made several metals' volumes over 5% too large in our tests."], "caution": "The crystal's structure or ground state is in some doubt; see the notes after the results.", "values": {"log_moment_slope_with_log_volume": 0.33, "hydrostatic_bulk_modulus_GPa": 40.8}, "structure": {"cell": {"a": 6.855, "b": 3.703, "c": 9.629, "beta": 84.94}, "sites": [["Mn", "1a", 0, 0, 0], ["Mn", "1a", 0.3955, 0, 0.3792], ["Mn", "1b", 0.2217, 0.5, 0.8152], ["Mn", "1b", 0.8168, 0.5, 0.4263], ["Ti", "1a", 0.9466, 0, 0.6951], ["Ti", "1b", 0.2607, 0.5, 0.1143], ["Se", "1a", 0.0503, 0, 0.2546], ["Se", "1a", 0.3878, 0, 0.9377], ["Se", "1a", 0.6398, 0, 0.5754], ["Se", "1b", 0.5728, 0.5, 0.2367], ["Se", "1b", 0.8345, 0.5, 0.875], ["Se", "1b", 1.1621, 0.5, 0.5623]], "relaxed_in": "r²SCAN+rVV10", "starting_structure": "a calculated one from the Alexandria database"}, "ground_state": {"method": "r²SCAN+rVV10", "program": "dft", "energy_above_hull_meV_per_atom": 154, "magnetic_order": "antiferromagnetic"}, "notes_on_the_results": {"notes": ["With 2% less and more volume (steps of 0.02 in ln V), and the shape and atoms relaxed, in the same magnetic order, the pressure changes by +0.89 and −0.74 GPa, which is a bulk modulus of 40.8 GPa. Each 1% of volume changes a by 0.48%, b by 0.28% and c by 0.23%, and the angles too.", "The integral of the spin density's size, which is 1.68 μB per atom, changes by −0.68% when squeezed and by +0.64% when stretched, so d ln m/d ln V is 0.33.", "The remaining notes are on the crystal's structure and ground state.", "The crystal's relaxation moved far from the starting structure.", "The crystal's strongest bonds, judged by their lengths, formed layers before its relaxation, and now form a three-dimensional network."]}, "run_times": {"this_property": ["r²SCAN+rVV10 relaxation in a fixed cell, 9 runs (24 atoms, 192 k-points, spin-polarised): from 2.1 min (4 steps) to 8.8 min (7 steps) on 16 vCPUs, summing to 51 min."]}}